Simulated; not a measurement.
{"formula": "Mg2CdO3", "space_group": "P-3m1", "property": "point defect", "of": {"defect": "interstitial H"}, "method": {"name": "HSE06 supercell at one k-point, with the atoms held where r²SCAN left them after a search in PBEsol, and corrected for its size", "program": "VASP 6.6.1, with our DFT code for the band gap and the permittivities, and pydefect 0.10.1 for the correction", "known_error": "Hydrogen's levels were 0.09 eV from measured ones on average in eight semiconductors, though in wide gaps it came out deep where a shallow state is also seen."}, "notes": ["Charges from +1 to −1 were calculated, in a supercell of 72 atoms whose images lie 9.9 Å apart. There, at one mean-value k-point, away from Γ, VASP relaxed twelve defect structures with PBEsol, and then, with r²SCAN, the best at each charge that the defect held. A relaxation stops, often at its first step in the second functional, once it is predicted to gain under 4 meV more in the first or 8 meV in the second, and that gain is counted. One that runs out of steps may have up to 50 meV left. The size correction (after Kumagai and Oba) uses a static permittivity of 12.3 to 13.3 by axis.", "Only its likeliest places were calculated, so a lower one may have been missed. Only the nearest neighbours are listed, so longer bonds may be left out.", "The remaining notes are on the crystal's structure and ground state.", "The gap in r²SCAN is typically 20 to 30% too narrow, by our tests."], "caution": "Some of these results are doubtful; see the notes after them.", "values": {"host_band_gap_eV": 3.65, "stable_charges": [1, 0], "transition_levels": [{"charges": "+1/0", "above_valence_band_eV": 3.62, "below_conduction_band_eV": 0.03, "kind": "shallow donor"}]}, "structure": {"cell": {"a": 3.08, "c": 7.702}, "sites": [["Mg", "2d", "1/3", "2/3", 0.344], ["Cd", "1a", 0, 0, 0], ["O", "1b", 0, 0, 0.5], ["O", "2d", "1/3", "2/3", 0.8055]], "relaxed_in": "r²SCAN", "starting_structure": "a calculated one from the Open Quantum Materials Database"}, "ground_state": {"method": "r²SCAN", "program": "our DFT code", "energy_above_hull_meV_per_atom": 53, "magnetic_order": "none"}, "notes_on_the_results": {"notes": ["VASP then ran HSE06 on three of the defect's structures and on the perfect cell, with the atoms held. Those are the states that were stable in r²SCAN or might become so, and the hybrid hasn't tested any other charge. The valence-band top is the perfect cell's highest level, moved by r²SCAN's step from its k-point to the true top, and the gap of 3.6 eV is HSE06's by our DFT code.", "As the Fermi level rises through the gap, the defect's charge goes from +1 to 0. (+1/0) is shallow: no deeper state of its electron was found, and a hydrogen-like model with a calculated band mass of 0.33 free-electron masses binds it by roughly 0.026 eV. No negative state was found to be stable in the gap (though the crossing (+1/−1) lies only 0.16 eV inside the conduction band).", "Counting from the valence-band top, the study from r²SCAN's energies, in the same gap, has (+1/0) shallow, about 0.026 eV from the conduction-band bottom by a hydrogen-like model.", "At a charge of +1, it has 1 O at 0.96 Å.", "In HSE06 some of the charge is in a band at a charge of 0, so that state is left out.", "These further numbers aren't settled. A state at a charge of 0 isn't counted, since some of the charge is in a band. If it is counted, then by HSE06's own states, at +1, 0 and −1, (+1/0) lies 0.31 eV inside the conduction band. The energy of so spread an electron depends on the cell. At its one k-point, the perfect crystal's lowest empty level lies 0.69 eV above the conduction-band bottom, and the electron gains up to 0.17 eV by exchange with itself.", "A shallow level's depth isn't the hybrid's own, since the model takes its mass and permittivity from the study in r²SCAN. HSE06 often makes so wide a gap too narrow, by a few tenths of an eV or, in the widest, by over 2 eV, so levels may lie further from one edge or both than is given, and one just inside the true gap may be missed."]}, "run_times": {"this_property": ["Our DFT code, r²SCAN single point (6 atoms, 144 k-points): 4 s on 4 vCPUs (Intel Xeon 6975P-C).", "Our DFT code, HSE06 single point with band energies (6 atoms, 144 k-points, bands at 3 k-points): 22 s on 16 vCPUs (Intel Xeon).", "Our DFT code, r²SCAN single point with band energies (6 atoms, 400 k-points, bands at 4 k-points): 8 s on 4 vCPUs (Intel Xeon).", "Our DFT code, r²SCAN DFPT Γ-point phonons, permittivity and Born charges with their ground state (6 atoms, 243 k-points, further k-points of its own for the field's response): 14 s on 16 vCPUs (AMD EPYC).", "pydefect, finite-size charge corrections, 14 runs: 2 to 3 s each on 4 vCPUs (AMD EPYC), summing to 32 s.", "Its runs, timed or not, include those on the perfect crystal, and the semilocal search for the defect's structures."]}}